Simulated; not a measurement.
{"formula": "HfAg2Zn3", "space_group": "P4/mmm", "property": "plasma frequency and Fermi velocity", "method": {"name": "r²SCAN", "program": "The DFT code and BoltzTraP2 26.3.1", "known_error": "In our tests on 28 metals, its plasma frequencies missed the measured ones by 13% in the median and were mostly too high, most of all in the magnets Fe and FeSn, at 1.7 and 2.6 times the measured."}, "notes": ["BoltzTraP2 interpolated the bands from 1280 irreducible k-points. The sums over the Fermi surface are at 300 K, without spin–orbit coupling. The plasma frequency is Drude's, unscreened. All electrons are taken to have one mean free path λ, which isn't calculated. Correlations that make electrons heavier are left out."], "structure": {"cell": {"a": 3.04, "c": 10.552}, "sites": [["Hf", "1a", 0, 0, 0], ["Ag", "2g", 0, 0, 0.3399], ["Zn", "1d", 0.5, 0.5, 0.5], ["Zn", "2h", 0.5, 0.5, 0.1813]], "relaxed_in": "r²SCAN", "starting_structure": "a calculated one from the Alexandria database"}, "values": {"plasma_frequency_eV": 5.64, "rms_fermi_velocity_1e5_m_per_s": 7.4, "resistivity_times_mean_free_path_1e-16_ohm_m2": 12.1, "lowest_plasma_frequency_eV": 4.27, "highest_plasma_frequency_eV": 6.21, "resistivity_times_mean_free_path_along_best_axis_1e-16_ohm_m2": 9.73, "resistivity_times_mean_free_path_along_worst_axis_1e-16_ohm_m2": 23.3}, "ground_state": {"method": "r²SCAN", "program": "dft", "energy_above_hull_meV_per_atom": 61, "magnetic_order": "none"}, "notes_on_the_results": {"notes": ["The plasma frequency is 6.21 eV in the ab plane and 4.27 along c, with a root mean square of 5.64. On their own k-mesh, these sums have 0.36 states per eV and atom at the Fermi level.", "The resistivity times λ is 9.73 × 10⁻¹⁶ Ω m² in the ab plane and 23.3 along c, with a harmonic mean of 12.1."]}, "run_times": {"this_property": ["r²SCAN single point with band energies, 5 runs (6 atoms, 486 k-points): from 16 s (bands at 84 k-points) to 41 s (bands at 320 k-points) on 4 vCPUs (Intel Xeon), summing to 2.6 min.", "r²SCAN single point with band energies, 3 runs (6 atoms, 486 k-points): from 7 s to 17 s (both of those: bands at 640 k-points) on 16 vCPUs, summing to 38 s.", "BoltzTraP2, band interpolation and Boltzmann transport, 4 runs (6 atoms, 5 bands): from 13 s (207 irreducible k-points) to 33 s (1,280 irreducible k-points) on 4 vCPUs (AMD EPYC), summing to 77 s.", "Together these used 26 vCPU-minutes."]}}